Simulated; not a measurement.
{"formula": "ZnInGaO4", "crystal": "ordered InGaZnO4", "space_group": "R3m", "property": "how much a point defect lowers the lattice thermal conductivity", "of": {"defect": "Al on In's site", "site": "3a (0, 0, 0.2153)", "charge": 0, "unpaired_electrons": 0, "guest's_distance_from_that_site_in_r²SCAN_Å": 0.01, "masses_amu": {"Al": 27.0, "In": 114.8}, "1e20_per_cm3_as_percent_of_the_atoms": 0.12}, "series": ["Defects on In's site in ordered InGaZnO4, at a charge of 0, as scatterers of heat", "Al on In's site in ordered InGaZnO4, at each charge, as a scatterer of heat", "Al on In's site in different crystals, at a charge of 0, as a scatterer of heat"], "method": {"programs": "VASP 6.6.1 for the forces, phono3py 4.13 for three-phonon scattering and the Boltzmann equation, FourPhonon 1.3 for four-phonon scattering, and our own scripts for the sum over the three lowest branches, isotope scattering (by Tamura's formula), relaxations, force constants and T-matrix", "steps": ["The defect's spin and starting structure were taken from a separate search of ours in VASP, among several structures.", "It was relaxed in r²SCAN in supercells of 63 and 175 sites, and from r²SCAN's structure in HSE06 and in PBEsol in 63, each at that method's own lattice constants. Its distances and stretching constants are given for the large supercell in r²SCAN, and for the small one in the other two.", "In each of those, force constants were calculated for the guest and its first neighbours, and for any far-moved or spin-bearing atoms and their neighbours, by moves of ±0.02 Å, with symmetry used for equivalent atoms. In r²SCAN's small supercell that was done for the nearest 14 atoms, out to about the second neighbours, and every method takes the outer ones' part from there. HSE06 and PBEsol take the change from the small supercell to the large one from r²SCAN. Further out, to about 9 Å, the change in the force constants comes from the defect's strain and the pure crystal's third-order constants.", "Each phonon's rate of scattering is the T-matrix's, which holds to all orders for one defect in an endless crystal (after Mingo and others, 2010). It's averaged over the defect's orientations, multiplied by the concentration, and added to the phonon's other rates. A rate that is given for a frequency is a weighted mean over the phonons within about 12% of it, each scaled to it as the fourth power (or within about 20% and as the square, for the pure crystal's). So near a sharp resonance it can be far from the rate at that very frequency. Mass and bonds interfere, so their separate parts don't add up to the whole. A resonance here is a frequency at which one scattering channel's phase shift rises through an odd multiple of π/2, where that channel scatters as strongly as it can. It may be sharp or very broad, and is counted only if the shift goes on by at least 0.1π before it falls back. The shifts are found with the crystal's spectrum smoothed over about 0.2% of its highest frequency, so a resonance that needs a sharper feature of that spectrum, such as a flat band's edge, isn't counted. In 200 tests on coarser grids of frequencies and wavevectors, 96% gave the same result within 3%. In the others the lowest resonance moved by up to 60%, or was found on only one grid.", "The pure crystal was relaxed in each method, at 0 K and with no thermal expansion. HSE06's was relaxed in r²SCAN with the hybrid's change in the forces and stress added, as found in a supercell of 63 atoms.", "Its harmonic force constants come from moving each atom by ±0.02 Å, in r²SCAN in a supercell of 224 atoms. HSE06's and PBEsol's are those, plus the method's own difference from r²SCAN in 63 atoms. Each supercell has one k-point, away from Γ, and a cutoff of 420 eV. The dipoles' long-range part has VASP's Born charges in PBEsol, and the electronic permittivity in r²SCAN from our DFT code. It's multiplied by 1.07 in HSE06 and 0.89 in PBEsol, as fitted to their distant force constants.", "Its third- and fourth-order constants were fitted to the forces in small, randomly shaken supercells, in r²SCAN and in PBEsol. HSE06 has no fit of its own. It takes r²SCAN's, with the third order multiplied by 0.97, the ratio of the two methods' cubic forces in one shaken supercell.", "The conductivity is the lattice's alone, with three-phonon, four-phonon and natural isotope scattering, and is a mean over directions unless one is named. Relaxation times were summed over a mesh of 4,761 wavevectors, except in the three lowest branches, which our own script summed over 6,000 distinct ones that crowd towards Γ. There the three- and four-phonon rates are interpolated, with the three-phonon ones near Γ calculated on meshes two and four times as fine. For longer waves than were calculated, both are taken to fall as the square of the frequency. What the full solution of the Boltzmann equation adds to the relaxation times' result was taken from a mesh of 729 wavevectors, and the tunnelling between branches was added."], "known_error": "This method missed our pass mark against measurements at 300 K. For 11 impurities that give few free carriers, r²SCAN's added thermal resistivity is typically off by a factor of 1.6, either way, where the mark was 1.5. The worst three are off by 2.5 to 3, and the conductivity itself typically by 22%. Of 21 pairs of their samples that differ clearly, 15 are in the right order. A twelfth impurity gave no result. No oxide is in that check. The change in the force constants is cut off beyond the nearest atoms, in every method alike. Against r²SCAN's own forces for a frozen sound wave, on ten dopants, that put the bonds' part of the scattering off by about 10% in the middle of the acoustic band, and by a typical factor of 1.5 (2.7 at worst) at the lowest frequencies tested, either way. Against published calculations of 12 defects, r²SCAN's added resistivity is within 40% for nine. For three shallow dopants it's about two to four times smaller than theirs, which we haven't explained."}, "results": {"r²SCAN": {"mean_conductivity_at_300_K_W_per_m_K": {"pure": 24.6, "1e17 per cm³": 24.6, "1e18 per cm³": 24.6, "1e19 per cm³": 24.4, "1e20 per cm³": 22.8, "1e21 per cm³": 16.2}, "defects_per_cm3_that_lower_it_by": {"a tenth": 1.5e+20, "half": "over 1e21"}, "with_1e20_defects_per_cm3": {"fall_at_300_K_percent": 7.4, "added_thermal_resistivity_at_300_K_m_K_per_kW": 3.2, "conductivity_at_300_K_with_part_of_the_scattering_W_per_m_K": {"the change of mass alone": 23.0, "the change of the bonds alone": 23.8}, "other_conductivities_W_per_m_K": {"across c, at 300 K": {"pure": 27.8, "with_defects": 25.6}, "along c, at 300 K": {"pure": 18.2, "with_defects": 17.4}, "at 200 K": {"pure": 43.5, "with_defects": 38.5}, "at 400 K": {"pure": 17.2, "with_defects": 16.3}, "at 600 K": {"pure": 10.6, "with_defects": 10.3}, "with boundaries that limit free paths to 20 nm, at 300 K": {"pure": 5.76, "with_defects": 5.37}, "with boundaries that limit free paths to 100 nm, at 300 K": {"pure": 10.4, "with_defects": 9.46}, "with boundaries that limit free paths to 1000 nm, at 300 K": {"pure": 17.0, "with_defects": 15.4}}, "below_which_half_of_the_heat_is_carried_by_relaxation_times_at_300_K": {"frequency_THz": {"pure": 1.7}, "free_path_nm": {"pure": 180}}, "mean_scattering_rates_of_phonons_at_300_K_per_ns": {"0.5 THz": {"by_the_defects": 0.014, "by_their_mass_alone": 0.0091, "by_their_bonds_alone": 0.0045, "in_the_pure_crystal": 1.8}, "1 THz": {"by_the_defects": 0.21, "by_their_mass_alone": 0.14, "by_their_bonds_alone": 0.068, "in_the_pure_crystal": 8.0}, "1.5 THz": {"by_the_defects": 1.1, "by_their_mass_alone": 0.66, "by_their_bonds_alone": 0.35, "in_the_pure_crystal": 21}, "2 THz": {"by_the_defects": 2.1, "by_their_mass_alone": 1.4, "by_their_bonds_alone": 0.95, "in_the_pure_crystal": 37}, "3 THz": {"by_the_defects": 21, "by_their_mass_alone": 12, "by_their_bonds_alone": 18, "in_the_pure_crystal": 130}, "4 THz": {"by_the_defects": 36, "by_their_mass_alone": 25, "by_their_bonds_alone": 14, "in_the_pure_crystal": 170}}}, "lowest_resonance": {"frequency_THz": 4.1}, "the_guest's_neighbours": [{"to": "3 O", "distance_Å": 1.98, "stretching_constant_eV_per_Å2": 1.5}, {"to": "3 O", "distance_Å": 2.0, "stretching_constant_eV_per_Å2": 0.7}], "In's_neighbours_in_the_pure_crystal": [{"to": "6 O", "distance_Å": 2.19, "stretching_constant_eV_per_Å2": 4.3}], "principal_stiffnesses_against_moving_that_atom_alone_eV_per_Å2": {"Al": [10.9, 14.4, 14.4], "In in the pure crystal": [10.3, 19.5, 19.5]}}, "HSE06": {"mean_conductivity_at_300_K_W_per_m_K": {"pure": 25.5, "1e17 per cm³": 25.5, "1e18 per cm³": 25.5, "1e19 per cm³": 25.3, "1e20 per cm³": 23.7, "1e21 per cm³": 17.0}, "defects_per_cm3_that_lower_it_by": {"a tenth": 1.5e+20, "half": "over 1e21"}, "with_1e20_defects_per_cm3": {"fall_at_300_K_percent": 7.1, "added_thermal_resistivity_at_300_K_m_K_per_kW": 3.0, "conductivity_at_300_K_with_part_of_the_scattering_W_per_m_K": {"the change of mass alone": 23.9, "the change of the bonds alone": 24.7}, "other_conductivities_W_per_m_K": {"across c, at 300 K": {"pure": 28.7, "with_defects": 26.4}, "along c, at 300 K": {"pure": 19.1, "with_defects": 18.2}, "at 200 K": {"pure": 44.8, "with_defects": 39.8}, "at 400 K": {"pure": 17.8, "with_defects": 16.8}, "at 600 K": {"pure": 11.0, "with_defects": 10.6}, "with boundaries that limit free paths to 20 nm, at 300 K": {"pure": 5.88, "with_defects": 5.48}, "with boundaries that limit free paths to 100 nm, at 300 K": {"pure": 10.7, "with_defects": 9.74}, "with boundaries that limit free paths to 1000 nm, at 300 K": {"pure": 17.4, "with_defects": 15.9}}, "below_which_half_of_the_heat_is_carried_by_relaxation_times_at_300_K": {"frequency_THz": {"pure": 1.7}, "free_path_nm": {"pure": 180}}, "mean_scattering_rates_of_phonons_at_300_K_per_ns": {"0.5 THz": {"by_the_defects": 0.012, "by_their_mass_alone": 0.0086, "by_their_bonds_alone": 0.0037, "in_the_pure_crystal": 1.7}, "1 THz": {"by_the_defects": 0.19, "by_their_mass_alone": 0.13, "by_their_bonds_alone": 0.057, "in_the_pure_crystal": 8.2}, "1.5 THz": {"by_the_defects": 0.97, "by_their_mass_alone": 0.64, "by_their_bonds_alone": 0.29, "in_the_pure_crystal": 20}, "2 THz": {"by_the_defects": 2.0, "by_their_mass_alone": 1.4, "by_their_bonds_alone": 0.82, "in_the_pure_crystal": 35}, "3 THz": {"by_the_defects": 21, "by_their_mass_alone": 12, "by_their_bonds_alone": 19, "in_the_pure_crystal": 120}, "4 THz": {"by_the_defects": 32, "by_their_mass_alone": 25, "by_their_bonds_alone": 13, "in_the_pure_crystal": 170}}}, "lowest_resonance": {"frequency_THz": 4.2}, "the_guest's_neighbours": [{"to": "5 O", "distance_Å": 1.99}, {"to": "1 O", "distance_Å": 2.02}], "In's_neighbours_in_the_pure_crystal": [{"to": "6 O", "distance_Å": 2.19, "stretching_constant_eV_per_Å2": 4.1}], "principal_stiffnesses_against_moving_that_atom_alone_eV_per_Å2": {"Al": [10.6, 13.9, 14.0], "In in the pure crystal": [10.3, 19.5, 19.5]}}, "PBEsol": {"mean_conductivity_at_300_K_W_per_m_K": {"pure": 23.3, "1e17 per cm³": 23.3, "1e18 per cm³": 23.3, "1e19 per cm³": 23.1, "1e20 per cm³": 21.6, "1e21 per cm³": 15.4}, "defects_per_cm3_that_lower_it_by": {"a tenth": 1.5e+20, "half": "over 1e21"}, "with_1e20_defects_per_cm3": {"fall_at_300_K_percent": 7.3, "added_thermal_resistivity_at_300_K_m_K_per_kW": 3.4, "conductivity_at_300_K_with_part_of_the_scattering_W_per_m_K": {"the change of mass alone": 21.8, "the change of the bonds alone": 22.6}, "other_conductivities_W_per_m_K": {"across c, at 300 K": {"pure": 26.2, "with_defects": 24.1}, "along c, at 300 K": {"pure": 17.5, "with_defects": 16.7}, "at 200 K": {"pure": 41.0, "with_defects": 36.3}, "at 400 K": {"pure": 16.3, "with_defects": 15.4}, "at 600 K": {"pure": 10.2, "with_defects": 9.84}, "with boundaries that limit free paths to 20 nm, at 300 K": {"pure": 5.48, "with_defects": 5.1}, "with boundaries that limit free paths to 100 nm, at 300 K": {"pure": 9.81, "with_defects": 8.95}, "with boundaries that limit free paths to 1000 nm, at 300 K": {"pure": 16.0, "with_defects": 14.6}}, "below_which_half_of_the_heat_is_carried_by_relaxation_times_at_300_K": {"frequency_THz": {"pure": 1.6}, "free_path_nm": {"pure": 190}}, "mean_scattering_rates_of_phonons_at_300_K_per_ns": {"0.5 THz": {"by_the_defects": 0.015, "by_their_mass_alone": 0.0099, "by_their_bonds_alone": 0.0047, "in_the_pure_crystal": 1.9}, "1 THz": {"by_the_defects": 0.23, "by_their_mass_alone": 0.15, "by_their_bonds_alone": 0.071, "in_the_pure_crystal": 8.4}, "1.5 THz": {"by_the_defects": 1.2, "by_their_mass_alone": 0.72, "by_their_bonds_alone": 0.37, "in_the_pure_crystal": 22}, "2 THz": {"by_the_defects": 2.2, "by_their_mass_alone": 1.5, "by_their_bonds_alone": 0.98, "in_the_pure_crystal": 40}, "3 THz": {"by_the_defects": 16, "by_their_mass_alone": 11, "by_their_bonds_alone": 12, "in_the_pure_crystal": 120}, "4 THz": {"by_the_defects": 41, "by_their_mass_alone": 24, "by_their_bonds_alone": 15, "in_the_pure_crystal": 190}}}, "lowest_resonance": {"frequency_THz": 4.0}, "the_guest's_neighbours": [{"to": "5 O", "distance_Å": 1.99}, {"to": "1 O", "distance_Å": 2.01}], "In's_neighbours_in_the_pure_crystal": [{"to": "6 O", "distance_Å": 2.19, "stretching_constant_eV_per_Å2": 4.1}], "principal_stiffnesses_against_moving_that_atom_alone_eV_per_Å2": {"Al": [10.4, 13.8, 13.9], "In in the pure crystal": [9.7, 18.4, 18.4]}}}, "agreement": "At 300 K, 1e20 of these defects per cm³ lower the mean conductivity by 7.4% in r²SCAN, 7.1% in HSE06 and 7.3% in PBEsol. So the methods agree closely on the added resistivity, whose largest value is 1.12 times the smallest. Beside that of the In that it replaces, the guest's mean stiffness is 19% lower in r²SCAN, 22% lower in HSE06 and 18% lower in PBEsol. In every method the change of mass alone scatters more than that of the bonds. The lowest resonance is at 4.1 THz in r²SCAN, 4.2 THz in HSE06 and 4.0 THz in PBEsol.", "structure": {"host": {"cell_in_Å": {"r²SCAN": {"a": 3.317, "c": 25.809}, "HSE06": {"a": 3.313, "c": 25.837}, "PBEsol": {"a": 3.317, "c": 25.791}}, "sites_in_r²SCAN": [["Zn", "3a", 0.0, 0.0, -0.0004], ["In", "3a", 0.0, 0.0, 0.2153], ["Ga", "3a", 0.0, 0.0, 0.4313], ["O", "3a", 0.0, 0.0, 0.0973], ["O", "3a", 0.0, 0.0, 0.3548], ["O", "3a", 0.0, 0.0, 0.507], ["O", "3a", 0.0, 0.0, 0.9232]], "starting_structure": "a calculated one from the Materials Project"}, "the_guest's_place_in_r²SCAN_as_fractions_of_the_cell": [0.0, 0.0, 0.215], "nearby_atoms_in_r²SCAN_in_Å_from_the_guest_with_x_along_a_and_y_in_the_plane_of_a_and_b": [["Al", 0.0, 0.0, 0.0], ["O", -1.47, 0.85, 1.01], ["O", 0.0, -1.7, 1.01], ["O", 1.47, 0.85, 1.01], ["O", -1.48, -0.85, -1.04], ["O", 0.0, 1.7, -1.04], ["O", 1.48, -0.85, -1.04], ["O", 0.0, 0.0, -3.18], ["In", 1.63, -2.81, 0.0], ["In", 1.62, 2.81, 0.0], ["In", -1.62, 2.81, 0.0], ["In", 3.25, 0.0, 0.0], ["In", -3.25, 0.0, 0.0], ["In", -1.63, -2.81, 0.0]]}, "notes": {"on all the methods": ["These values are for this defect alone, spread at random, with no clusters or precipitates. The higher concentrations may be far more than the crystal can dissolve.", "In r²SCAN the defect has less symmetry in the small supercell than in the large one. So where HSE06 and PBEsol split neighbours or stiffnesses that are alike in r²SCAN, that's probably their small supercell's doing.", "Spin–orbit coupling is left out.", "In r²SCAN, the added resistivity at 1e20 per cm³ changes by under 0.1% without the finest mesh of wavevectors, by relaxation times, and by 1.9% if the second neighbours' own force constants come from the strain alone.", "The real material's atoms are disordered, which scatters phonons strongly. This ordered model conducts much better, so a defect lowers its conductivity by a larger share.", "The pure crystal's own force constants and scattering rates were calculated once beforehand, in 1,491 core-hours, which the runs below leave out."]}, "run_times": ["r²SCAN relaxation in VASP (63 atoms): 1,028 s on 16 vCPUs (AMD EPYC).", "r²SCAN force constants in VASP, 2 runs (63 atoms): 2,050 to 2,598 s each on 16 vCPUs (AMD EPYC).", "the change in the force constants, and the supercell's stability, 4 runs: 1 to 3 s each on 4 vCPUs (AMD EPYC, Intel Xeon).", "r²SCAN relaxation in VASP (175 atoms): 2,238 s on 32 vCPUs (AMD EPYC).", "r²SCAN force constants in VASP, 3 runs (175 atoms): 2,036 to 3,223 s each on 32 vCPUs (AMD EPYC, Intel Xeon).", "the T-matrix, and the Boltzmann equation in phono3py, 3 runs: 179 to 265 s each on 16 vCPUs (AMD EPYC, Intel Xeon).", "the scattering's phase shifts, for any resonances, 3 runs: 66 to 74 s each on 16 vCPUs (AMD EPYC, Intel Xeon).", "HSE06 relaxation in VASP (63 atoms): 778 s on 16 vCPUs (Intel Xeon).", "HSE06 force constants in VASP, 5 runs (63 atoms): 1,764 to 2,419 s each on 16 vCPUs (AMD EPYC, Intel Xeon).", "PBEsol relaxation in VASP (63 atoms): 336 s on 16 vCPUs (Intel Xeon).", "PBEsol force constants in VASP (63 atoms): 2,144 s on 16 vCPUs (Intel Xeon)."]}